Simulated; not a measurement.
{"formula": "NbPd4Au", "space_group": "C2/m", "property": "optical response and colour of a metal", "method": {"name": "r²SCAN", "program": "dft", "known_error": "In our tests on 21 metals, its reflectance near 633 nm missed the measured one by 4 percentage points in the median, but by 19 to 28 in copper, TiN and AuAl₂, and in an earlier test by 38 in VN."}, "notes": ["The spectrum is that of independent particles, without local fields or spin–orbit coupling. The free electrons' damping isn't calculated, but taken as 0.1 eV. The transitions between bands are smeared by 0.1 eV, and their lifetimes, which would smooth peaks and dips, are left out.", "A reflectance is a flat surface's at normal incidence, and the colour is that of its mirror reflection in daylight. They and ε are means over polarisations. The film is free-standing and has that mean ε, and the sunlight is AM1.5G. The sphere is far smaller than the wavelength, and a value for a range is a mean over photon energy. The dip is the lowest clear local minimum from 390 to 750 nm, and its place is only rough.", "The lowest plasmon is taken as the first energy at which ε₁ rises through zero with an ε₂ under 2, or under 5 if that zero is sharp."], "structure": {"cell": {"a": 4.863, "b": 8.391, "c": 4.832, "beta": 108.37}, "sites": [["Nb", "2a", 0, 0, 0], ["Pd", "4g", 0, 0.3333, 0], ["Pd", "4h", 0, 0.1636, 0.5], ["Au", "2d", 0, 0.5, 0.5]], "relaxed_in": "r²SCAN", "starting_structure": "a calculated one from the Alexandria database"}, "values": {"unscreened_plasma_energy_of_free_electrons_eV": 3.78, "least_unscreened_plasma_energy_over_polarisations_eV": 3.45, "polarisation_of_plasmon_and_onset": "in the direction in which the crystal conducts best", "lowest_plasmon_eV": null, "interband_onset_eV": null, "reflectance_percent": {"450 nm": 62, "550 nm": 58, "633 nm": 60, "650 nm": 60}, "permittivity_at_633_nm": {"ε1": -0.35, "ε2": 28}, "dip_in_reflectance": {"wavelength_nm": 530, "reflectance_percent": 58}, "interband_ε2": {"0.5 eV": 82, "0.75 eV": 47, "1 eV": 43, "1.25 eV": 43, "1.5 eV": 38, "2 eV": 28, "3 eV": 23, "5 eV": 6.1}, "plasmonic_quality_−ε1/ε2_at_633_nm": 0.01, "colour_CIELAB": {"L*": 81, "a*": 2, "b*": -3, "C*": 4}, "sunlight_absorbed_by_an_opaque_piece_percent": 37, "daylight_through_a_10_nm_film_percent": 16, "width_of_hyperbolic_range_eV": 0.0, "absorption_of_a_small_sphere_in_water_um2_per_um3": {"400 to 700 nm": 9.9, "700 to 1350 nm": 3.6}, "mean_interband_ε2_from_800_to_2500_nm": 47}, "ground_state": {"method": "r²SCAN", "program": "dft", "energy_above_hull_meV_per_atom": 83, "magnetic_order": "none"}, "notes_on_the_results": {"notes": ["The free electrons' plasma energy is 3.78 eV (4.2 at 54° from c, 3.6 along b and 3.5 at 36° from a). The plasmon is given for light polarised in the direction in which the crystal conducts best. That polarisation's ε₁ first rises through zero at 0.80 eV, but with an ε₂ of 40 that is too damped to count as a plasmon. That polarisation has no plasmon up to 24 eV.", "For light polarised in the direction in which the crystal conducts best, the ε₂ of the transitions between bands is already over 1 at 0.3 eV, the lowest energy that is looked at, so no onset is given.", "At 633 nm, by axis, ε is −9.1 + 26i at 43° from a, 0.34 + 29i along b and 7.7 + 30i at 25° from c. Depending on the polarisation, the reflectance runs from 57 to 65%, a contrast of 8 points.", "The absorption of a small sphere of it in water has no strong, clear peak between 0.5 and 5 eV, but rises to 85 μm² per μm³ by 5 eV. The sphere's plasmon needs ε₁ near −3.5 and a small ε₂.", "From 1.04 eV to 2.60 eV, ε₁ is negative for one polarisation and positive for another, and that is the widest of several such stretches. But to count as hyperbolic it has to be larger in size than ε₂ in both, and no such range is 0.05 eV wide. Within that stretch it comes nearest at 1.96 eV, where ε is −9.1 + 26i at 43° from a and 7.7 + 30i at 25° from c."]}, "run_times": {"this_property": ["r²SCAN single point with independent-particle optics (6 atoms, 648 k-points, 107 bands, k·p interpolation between the k-points): 2.2 min on 4 vCPUs (AMD EPYC)."]}}